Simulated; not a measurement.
{"material": "amorphous Mg₇₀Cu₃₀", "nominal_atomic_percent": {"Cu": 30.0, "Mg": 70.0}, "how_its_cells_were_made": "The learned potential PET-MAD-S 1.6 cooled 6 melts of about 100 atoms (starting temperature 1300 to 1400 K) at 14 to 15 K/ps, with its pressure corrected to DFT's, to 45% of their starting temperature, and then to 300 K in a few ps. VASP, in r²SCAN at one k-point, without spin, then relaxed each glass's atoms and volume at 0 K. So fast a quench leaves more disorder than a real glass has, and the composition may really crystallise or unmix.", "cell": "Number 5 of 6. One cell's values scatter about the glass's.", "atoms_in_the_cell": {"Cu": 30, "Mg": 70}, "structure": {"method": "A learned potential's quench, relaxed in r²SCAN by VASP.", "cubic_cell_side_angstrom": 12.271, "positions_angstrom": {"Cu": [[8.77, 3.91, 8.67], [12.27, 7.44, 8.53], [1.54, 8.6, 10.28], [6.67, 7.94, 11.85], [5.68, 7.24, 1.85], [11.27, 6.59, 2.66], [5.08, 11.39, 1.6], [2.2, 3.32, 6.57], [3.28, 6.53, 1.35], [0.96, 7.74, 6.16], [0.52, 2.95, 4.89], [5.77, 9.37, 6.61], [3.47, 4.7, 8.17], [10.58, 10.68, 4.82], [6.81, 3.93, 10.41], [12.17, 9.91, 11.74], [11.37, 11.29, 7.15], [9.44, 7.95, 8.93], [2.7, 5.87, 6.0], [7.01, 11.98, 3.19], [11.6, 1.8, 10.9], [5.95, 4.02, 8.11], [5.86, 2.82, 0.29], [2.48, 4.16, 4.16], [9.06, 8.88, 3.56], [11.43, 8.52, 4.1], [11.22, 9.64, 9.38], [7.99, 12.0, 10.19], [2.52, 7.2, 8.18], [7.51, 5.97, 8.34]], "Mg": [[6.24, 1.02, 5.55], [8.78, 9.39, 11.13], [4.24, 2.01, 7.81], [10.41, 1.11, 8.71], [4.07, 6.24, 3.78], [5.78, 10.58, 11.32], [8.21, 3.79, 0.97], [8.51, 6.01, 10.76], [11.73, 0.71, 4.01], [0.84, 5.16, 7.74], [10.84, 8.75, 6.66], [0.16, 10.42, 2.24], [0.76, 0.33, 0.27], [3.33, 12.15, 9.71], [10.27, 11.82, 11.59], [2.67, 11.8, 2.65], [1.11, 5.16, 2.14], [10.46, 8.71, 1.28], [6.09, 11.45, 8.24], [10.15, 5.93, 7.57], [8.01, 7.88, 6.64], [3.91, 9.04, 2.22], [5.83, 5.43, 0.15], [5.17, 6.11, 9.65], [4.04, 7.95, 11.64], [11.14, 4.26, 9.91], [10.87, 5.15, 0.53], [10.66, 1.96, 1.14], [11.26, 7.41, 10.84], [7.85, 10.51, 5.25], [1.24, 9.72, 7.91], [3.51, 11.45, 6.77], [4.97, 10.84, 4.31], [4.06, 3.57, 10.62], [10.75, 3.25, 6.57], [7.4, 0.47, 0.66], [9.39, 6.41, 4.49], [7.12, 9.62, 1.71], [7.57, 1.76, 8.05], [0.82, 0.94, 6.84], [10.68, 3.88, 3.35], [0.07, 5.6, 4.98], [6.43, 8.01, 4.21], [4.73, 3.88, 5.59], [8.33, 2.0, 3.47], [1.54, 7.72, 3.55], [3.78, 3.93, 1.69], [5.27, 6.55, 6.82], [8.87, 2.3, 10.86], [1.08, 7.8, 0.62], [5.33, 1.66, 2.74], [3.73, 1.13, 0.26], [2.61, 10.45, 12.09], [0.99, 10.42, 5.1], [9.45, 0.58, 5.92], [9.01, 10.63, 8.21], [0.38, 11.8, 9.72], [8.32, 6.83, 1.63], [6.62, 4.78, 3.25], [6.82, 8.52, 9.18], [3.98, 9.24, 8.91], [1.13, 3.37, 12.02], [3.42, 8.55, 5.78], [7.76, 4.23, 6.11], [1.48, 2.58, 9.23], [9.5, 11.44, 2.58], [3.0, 1.5, 4.86], [1.37, 2.28, 2.48], [1.93, 5.9, 10.48], [5.93, 1.33, 10.42]]}}, "density": {"method": "The volume that VASP's r²SCAN gave after the learned potential's quench.", "known_error": "Against 31 measured amorphous metals it was 3% high on average, and its root-mean-square error in a change was 9%.", "g_per_cm3": 3.24}, "resistivity": {"method": "Calculated by the Kubo–Greenwood formula, in r²SCAN without spin, by our plane-wave PAW DFT code, at 500 eV on a shifted 3×3×3 mesh. The formula's delta function is broadened to a half-width of 0.1 eV at 1/e of its height. The conductivity is averaged over the axes. The structure is VASP's relaxed one, with no thermal motion, so the temperature enters only by the Fermi function. Spin–orbit coupling, localisation beyond the cell, and a real sample's impurities, voids and surfaces are left out.", "known_error": "It narrowly missed our bar on 93 measured amorphous metals with under 40% of Mn, Fe and Co. It was about 10% low on average, and the root-mean-square error of the logarithm was 26% (32% among films), against 53% for one constant. By a split made afterwards, the 71 that are based on transition metals give 21% against 28%, with 83% of clearly different pairs in the right order, where our bar is 85%. All ten that measure over 300 µΩ cm came out at 0.4 to 0.7 of that. Only one of the 93 held nitrogen, and none was a boride or phosphide of an early transition metal.", "cautions": ["Some of these results are doubtful; see the notes after them."], "at_300_k_microohm_cm": 75.1, "at_other_broadenings_microohm_cm": {"0.05 eV": 92.5, "0.2 eV": 68.8, "0.4 eV": 71.5}, "notes_on_the_results": {"cautions": ["In this cell, the program found no broadening at which the conductivity is level at 300 K.", "Halving or doubling the broadening changes it by over a fifth, so it isn't converged.", "Among the 16 checked alloys that were calculated at under 100 µΩ cm, one constant did nearly as well as this method (27% against 24%), and so good a conductor can need a larger cell."]}}, "density_of_states": {"method": "Our sums over the same levels, in r²SCAN without spin, by our plane-wave PAW DFT code, each broadened by exp(−x²/s²) with s = 0.15 eV, and counting both spins.", "known_error": "It wasn't checked against measurements. A measured Sommerfeld coefficient is larger than the bare one, by the electrons' coupling to vibrations and spins.", "at_the_fermi_level_per_ev_and_atom": 0.27}, "run_times": ["r²SCAN ground state and Kubo–Greenwood sums in our DFT code (100 atoms): 221 s on 16 vCPUs (AMD EPYC)."]}